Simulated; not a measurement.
{"formula": "Mn2SnS4", "space_group": "P2/m", "property": "relaxed structure and formation energy", "method": {"name": "r²SCAN", "program": "dft", "known_error": "On magnetic metals in our tests, it missed measured formation enthalpies by 0.08 eV per atom and volumes by 2% on average. Its competing phases and elements may have used any of our builds. Put on one zero, their energies agreed within 0.13 meV per atom in nine of ten, but about one magnetic run in fifty ended in another state."}, "notes": ["A learned potential took the relaxation's first steps, and DFT finished it. No distortion of lower symmetry was looked for, except any that an order of spins or orbitals brings, so the crystal may be unstable against one.", "The values with spin–orbit coupling rest on a further run, with no atom moved and the spins started along c. All the others leave it out.", "The hull is built from a list of measured and predicted phases of these elements, in the same method. Most of those were relaxed by a learned potential and then loosely by DFT, which in a few left the potential's cell as it was.", "In our tests the cohesive energies of 22 transition metals missed by 0.4 eV per atom on average, and a compound carries its elements' errors in proportion.", "The states at the Fermi level are averaged over about 0.1 eV.", "A label such as Mn1 counts that element's sites, in the structure's order.", "The relaxed crystal is itself among the listed phases, one from the Materials Project.", "Without a U, r²SCAN can turn an insulating sulfide or selenide with moments into a metal, as r²SCAN did GaV₄S₈ in our tests, though most such metals had no gap in HSE06 either.", "r²SCAN can give a metal moments that are too large, or that the real one lacks, and can choose the wrong order."], "values": {"formation_energy_eV_per_atom": -0.745, "energy_above_hull_meV_per_atom": 106, "cohesive_energy_eV_per_atom": 3.82, "band_gap_eV": 0.0, "states_at_fermi_level_per_eV_per_atom": 0.2, "unenhanced_sommerfeld_coefficient_mJ_per_K2_per_mol_of_atoms": 0.47, "density_g_per_cm3": 4.14, "volume_Å3_per_atom": 20.43, "magnetic_order": "ferromagnetic", "kind_of_order_is_decided_in_this_method": true, "net_moment_μB_per_formula_unit": 8.18, "formation_energy_with_spin_orbit_eV_per_atom": -0.742, "band_gap_with_spin_orbit_eV": 0.0, "states_at_fermi_level_with_spin_orbit_per_eV_per_atom": 0.2, "dimensions_of_bonding": 3, "is_polar": false, "nearest_neighbours_Å": {"Mn–S": 2.42, "Sn–S": 2.7}, "neighbours": {"Mn1": "6 S (4 at 2.42 and 2 at 2.61 Å) [MnS₆ octahedron, angles 84 to 96°]", "Mn2": "6 S (2 at 2.52 and 4 at 2.54 Å) [MnS₆ octahedron]", "Sn": "6 S (4 at 2.70 and 2 at 2.75 Å) [SnS₆ octahedron, angles 83 to 97°]", "S1": "3 Mn (2 at 2.54 and 1 at 2.61 Å) and 2 Sn at 2.70 Å", "S2": "3 Mn (2 at 2.42 and 1 at 2.52 Å) and 1 Sn at 2.75 Å"}, "shortest_distances_of_other_pairs_Å": {"Mn–Mn": 3.6, "Sn–Sn": 3.6, "Mn–Sn": 3.78}, "lowest_mixture_of_other_formulas": [{"formula": "MnS", "space_group": "F-43m", "share_of_atoms": 0.571, "formation_energy_eV_per_atom": -1.12, "structure_is_from": "the Materials Project"}, {"formula": "SnS2", "space_group": "P-3m1", "share_of_atoms": 0.429, "formation_energy_eV_per_atom": -0.492, "structure_is_from": "the Materials Project"}], "energy_above_that_mixture_meV_per_atom": 106}, "measured": ["Measured on Mn2SnS4 (tetragonal): density 4.15 g/cm³ (calculated from X-ray cell)."], "structure": {"cell": {"a": 6.29, "b": 3.601, "c": 6.641, "beta": 108.09}, "sites": [["Mn", "1a", 0, 0, 0], ["Mn", "1e", 0.5, 0.5, 0], ["Sn", "1f", 0, 0.5, 0.5], ["S", "2m", 0.2648, 0, 0.7654], ["S", "2n", 0.2222, 0.5, 0.2028]], "relaxed_in": "r²SCAN", "before_relaxation": {"source": "a calculated one from the Materials Project", "space_group": "P2/m", "cell": {"a": 6.191, "b": 3.634, "c": 6.794, "beta": 106.69}, "sites": [["Mn", "1a", 0, 0, 0], ["Mn", "1e", 0.5, 0.5, 0], ["Sn", "1f", 0, 0.5, 0.5], ["S", "2m", 0.2581, 0, 0.7845], ["S", "2n", 0.2251, 0.5, 0.1987]]}}, "notes_on_the_results": {"notes": ["Through its 6 S, Mn1 shares edges with 6 Mn and 4 Sn. Through its 6 S, Mn2 shares edges with 6 Mn and 2 Sn, and corners with 6 Sn. Through its 6 S, Sn shares edges with 6 Mn and 2 Sn, and corners with 6 Mn.", "The formation energy is relative to antiferromagnetic δ-Mn (lower in r²SCAN than its usual form), grey Sn and orthorhombic S₈.", "Another structure of this formula, one from the Materials Project in space group Cmmm, lies 86 meV per atom below the crystal. That structure has a formation energy of −0.831 eV per atom and 20.4 Å³ per atom, and is listed with 7 atoms in its primitive cell. On its own mesh of k-points, that structure's gap is 0.7 eV in r²SCAN (a full calculation may find another magnetic order, and a gap that differs by about 1 eV). The Materials Project or the COD lists a sample in that space group.", "The MnS in the mixture lies 45 meV per atom below its usual form, which is in space group Fm-3m (COD 9008675).", "Its electrons could fill whole bands, but these overlap the next by at least 1.29 eV."]}, "run_times": {"relaxation_and_ground_state": ["The learned potential PET-OMat, first guess at the structure, which DFT may not use (7 atoms): 8 s on 4 vCPUs (AMD EPYC).", "r²SCAN single point, 9 runs (7 atoms, spin-polarised): from 9 s (72 k-points) to 17 s (240 k-points, light settings) on 4 vCPUs (AMD EPYC), summing to 2.1 min.", "r²SCAN single point, 14 runs (spin-polarised): from 7 s (14 atoms, 120 k-points, light settings) to 30 s (14 atoms, 384 k-points) on 16 vCPUs (AMD EPYC), summing to 3.0 min.", "r²SCAN relaxation, 3 runs (spin-polarised): from 12 s (7 atoms, 270 k-points, 8 steps) to 28 s (14 atoms, 135 k-points, 6 steps) on 16 vCPUs (AMD EPYC), summing to 61 s.", "r²SCAN single point with band energies (7 atoms, 768 k-points, bands at 420 k-points, spin-polarised): 22 s on 16 vCPUs (AMD EPYC).", "r²SCAN single point with density of states (7 atoms, 128 k-points, 1,024-point k-mesh for the density of states, spin-polarised): 12 s on 16 vCPUs (AMD EPYC).", "r²SCAN+SOC single point with density of states (7 atoms, 128 k-points, 1,024-point k-mesh for the density of states): 29 s on 16 vCPUs (AMD EPYC).", "Together these used 91 vCPU-minutes."]}}